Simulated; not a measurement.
{"formula": "NiMo2Re2S8", "space_group": "Imm2", "property": "effective masses", "method": {"name": "r²SCAN without spin–orbit coupling or phonons, as the bare bands' conductivity masses, averaged over each edge's carriers at 300 K", "program": "The DFT code and BoltzTraP2 26.3.1", "known_error": "We have no test on magnets or on bands as narrow as its holes', whose masses depend strongly on the functional, and whose real carriers often hop as small polarons."}, "notes": ["A carrier's mass is the harmonic mean over directions.", "The distance to the next band is the least at one k-point, among the states within 0.1 eV of the edge.", "The masses are averaged over magnetic domains.", "Spin–orbit coupling on its heavy atoms can change the masses markedly.", "The moments are held in their order, which a real crystal may have lost at 300 K. Another order, even of nearly the same energy, can halve or double a heavy mass.", "The remaining notes are on the crystal's structure and ground state.", "r²SCAN's large moments can open a gap in a chalcogenide or pnictide of Fe, Co or Ni that is really a metal, as FeSe is, though a real gap may also be over twice as wide.", "r²SCAN can choose the wrong magnetic order, or give one to a crystal that really has none."], "caution": "Some of these results are doubtful; see the notes after them.", "structure": {"cell": {"a": 6.744, "b": 6.966, "c": 9.5}, "sites": [["Ni", "2a", 0, 0, 0], ["Mo", "4d", 0, 0.2037, 0.3874], ["Re", "4c", 0.2066, 0, 0.5945], ["S", "4c", 0.2654, 0, 0.8567], ["S", "4c", 0.2697, 0, 0.3537], ["S", "4d", 0, 0.2629, 0.628], ["S", "4d", 0, 0.2801, 0.1175]], "relaxed_in": "r²SCAN", "starting_structure": "a calculated one from the Materials Project"}, "values": {"electron_mass_mₑ": 2.2, "electron_masses_by_direction_mₑ": {"along c": 1.5, "along b": 2.7, "along a": 2.8}, "electron_density_of_states_mass_mₑ": 4.4, "effective_density_of_conduction_states_at_300_K_per_cm3": 2.3e+20, "distance_to_the_next_conduction_band_of_its_spin_eV": 0.0, "hole_mass_mₑ": 3.6, "hole_masses_by_direction_mₑ": {"along b": 2.9, "along a": 3.0, "along c": 5.7}, "hole_density_of_states_mass_mₑ": 5.0, "effective_density_of_valence_states_at_300_K_per_cm3": 2.8e+20, "distance_to_the_next_valence_band_of_its_spin_eV": 0.01}, "ground_state": {"method": "r²SCAN", "program": "dft", "energy_above_hull_meV_per_atom": 23, "magnetic_order": "antiferromagnetic"}, "notes_on_the_results": {"notes": ["The gap of these bands, 0.52 eV, is well under HSE06's, 1.59, but HSE06 can overstate the gaps of such compounds, so either may be the nearer.", "The real crystal may be a metal, without these band edges.", "The magnetic cell is twice as large as the crystal's primitive cell. That folds the bands, so the next band can be the same one, brought from another wavevector."]}, "run_times": {"this_property": ["r²SCAN single point with band energies, 6 runs (26 atoms, 96 k-points, spin-polarised): from 27 s (bands at 2 k-points) to 2.7 min (bands at 320 k-points) on 16 vCPUs (AMD EPYC), summing to 11 min.", "BoltzTraP2, band interpolation and Boltzmann transport (26 atoms, 14 bands, 509 irreducible k-points): 5 s on 4 vCPUs (AMD EPYC).", "Together these used 2.9 vCPU-hours."]}}